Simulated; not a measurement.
{"formula": "MnPd8Al2", "space_group": "C2/m", "property": "relaxed structure and formation energy", "method": {"name": "r²SCAN", "program": "dft", "known_error": "On magnetic metals in our tests, it missed measured formation enthalpies by 0.08 eV per atom and volumes by 2% on average. Its competing phases and elements may have used any of our builds. Put on one zero, their energies agreed within 0.13 meV per atom in nine of ten, but about one magnetic run in fifty ended in another state."}, "notes": ["A learned potential took the relaxation's first steps, and DFT finished it. No distortion of lower symmetry was looked for, except any that an order of spins or orbitals brings, so the crystal may be unstable against one.", "The hull is built from a list of measured and predicted phases of these elements, in the same method. Most of those were relaxed by a learned potential and then loosely by DFT, which in a few left the potential's cell as it was.", "In our tests the cohesive energies of 22 transition metals missed by 0.4 eV per atom on average, and a compound carries its elements' errors in proportion.", "The states at the Fermi level are averaged over about 0.1 eV.", "A label such as Pd1 counts that element's sites, in the structure's order.", "The formation energy is relative to antiferromagnetic δ-Mn (lower in r²SCAN than its usual form), fcc Pd (ferromagnetic in r²SCAN, unlike the real metal; the moments lower that metal by about 10 meV per Pd atom) and fcc Al.", "Our list of phases has no other structure of this formula, so none was compared.", "r²SCAN can give a metal moments that are too large, or that the real one lacks, and can choose the wrong order."], "structure": {"cell": {"a": 13.531, "b": 4.057, "c": 6.243, "beta": 109.61}, "sites": [["Mn", "2a", 0, 0, 0], ["Pd", "4i", 0.1051, 0, 0.4675], ["Pd", "4i", 0.1777, 0, 0.9301], ["Pd", "4i", 0.3473, 0, 0.7842], ["Pd", "4i", 0.4585, 0, 0.27], ["Al", "4i", 0.2812, 0, 0.3438]], "relaxed_in": "r²SCAN", "before_relaxation": {"source": "a calculated one from the Alexandria database", "space_group": "C2/m", "cell": {"a": 13.626, "b": 4.105, "c": 6.285, "beta": 109.87}, "sites": [["Mn", "2a", 0, 0, 0], ["Pd", "4i", 0.1051, 0, 0.4658], ["Pd", "4i", 0.1772, 0, 0.9301], ["Pd", "4i", 0.3464, 0, 0.7838], ["Pd", "4i", 0.4591, 0, 0.268], ["Al", "4i", 0.2827, 0, 0.3432]]}}, "values": {"formation_energy_eV_per_atom": -0.574, "energy_above_hull_meV_per_atom": 24, "cohesive_energy_eV_per_atom": 4.5, "band_gap_eV": 0.0, "states_at_fermi_level_per_eV_per_atom": 0.38, "unenhanced_sommerfeld_coefficient_mJ_per_K2_per_mol_of_atoms": 0.89, "density_g_per_cm3": 9.88, "volume_Å3_per_atom": 14.67, "magnetic_order": "antiferromagnetic", "kind_of_order_is_decided_in_this_method": true, "net_moment_μB_per_formula_unit": 0.0, "dimensions_of_bonding": 3, "is_polar": false, "nearest_neighbours_Å": {"Pd–Al": 2.49, "Mn–Pd": 2.58}, "neighbours": {"Mn": "12 Pd at 2.58 to 2.89 Å [cuboctahedron]", "Pd1": "3 Al (2 at 2.58 and 1 at 2.74 Å), 8 Pd at 2.72 to 3.01 Å and 1 Mn at 2.78 Å", "Pd2": "3 Al (1 at 2.49 and 2 at 2.83 Å), 1 Mn at 2.58 Å and 8 Pd at 2.72 to 2.80 Å [cuboctahedron]", "Pd3": "3 Al (1 at 2.59 and 2 at 2.62 Å), 7 Pd at 2.74 to 2.90 Å and 2 Mn at 2.89 Å", "Pd4": "1 Al at 2.59 Å, 9 Pd at 2.71 to 2.91 Å and 2 Mn at 2.81 Å [cuboctahedron]", "Al": "10 Pd at 2.49 to 2.83 Å"}, "shortest_distances_of_other_pairs_Å": {"Al–Al": 3.12, "Mn–Al": 3.69}, "lowest_mixture_of_other_formulas": [{"formula": "Pd13Al5", "space_group": "C2/m", "share_of_atoms": 0.654, "formation_energy_eV_per_atom": -0.714, "structure_is_by_analogy": true}, {"formula": "MnPd3", "space_group": "I4/mmm", "share_of_atoms": 0.291, "formation_energy_eV_per_atom": -0.364, "structure_is_from": "the Materials Project"}, {"formula": "MnPd2", "space_group": "Pnma", "share_of_atoms": 0.054, "formation_energy_eV_per_atom": -0.454, "structure_is_from": "the Materials Project"}], "energy_above_that_mixture_meV_per_atom": 24}, "run_times": {"relaxation_and_ground_state": ["The learned potential PET-OMat, first guess at the structure, which DFT may not use (11 atoms): 9 s on 4 vCPUs (AMD EPYC).", "r²SCAN single point (11 atoms, 72 k-points, spin-polarised): 19 s on 4 vCPUs (AMD EPYC).", "r²SCAN single point, 11 runs (spin-polarised): from 11 s (11 atoms, 360 k-points, light settings) to 40 s (22 atoms, 168 k-points, light settings) on 16 vCPUs (AMD EPYC), summing to 4.3 min.", "r²SCAN relaxation, 2 runs (spin-polarised): 21 s (11 atoms, 243 k-points, 5 steps) and 56 s (22 atoms, 288 k-points, 4 steps) on 16 vCPUs (AMD EPYC).", "r²SCAN single point with band energies (22 atoms, 288 k-points, bands at 232 k-points, spin-polarised): 97 s on 16 vCPUs (AMD EPYC).", "Together these used 2.0 vCPU-hours."]}}